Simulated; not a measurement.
{"title": "Co-reactant's ligand exchange, on α-cristobalite SiO₂(101) with 4.9 single silanols per nm²: first InMe₃ binds at O–H and loses Me as CH₄; and in this step NH₃ replaces the grafted group's Me with NH₂, releasing CH₄", "sort": "co-reactant's ligand exchange", "process": "Steps of this sort occur in a co-reactant's half-cycle of atomic layer deposition. These molecules and this surface are one of many combinations that were calculated for comparison, and need not be a working process.", "equation": "O–InMe₂* + NH₃ → O–InMe(NH₂)* + CH₄", "notation": "A star marks what is bound to the surface. The atoms before a grafted atom count the surface's hydrogens that its ligands have taken, and it may be bonded to more. Me is methyl.", "surface": "α-cristobalite SiO₂(101) with 4.9 single silanols per nm², carrying the product of O–H* + InMe₃ → O–InMe₂* + CH₄. Its In atom is bonded to one O and one OH of the face's own", "molecules": ["InMe₃, trimethylindium (TMIn)", "NH₃, ammonia", "CH₄, methane"], "series": [{"series": "on several surfaces: first InMe₃ binds at X–H and loses Me as CH₄; and in this step NH₃ replaces the grafted group's Me with NH₂, releasing CH₄", "what_changes": "the surface", "here": "α-cristobalite SiO₂(101) with 4.9 single silanols per nm²"}, {"series": "on α-cristobalite SiO₂(101) with 4.9 single silanols per nm²: first MMe₃ binds at O–H and loses Me as CH₄; and in this step NH₃ replaces the grafted group's Me with NH₂, releasing CH₄", "what_changes": "the central atom M", "here": "In"}, {"series": "on α-cristobalite SiO₂(101) with 4.9 single silanols per nm²: first InL₃ binds at O–H and loses L as HL; and in this step NH₃ replaces the grafted group's L with NH₂, releasing HL", "what_changes": "the ligand L", "here": "Me"}, {"series": "on α-cristobalite SiO₂(101) with 4.9 single silanols per nm²: first a precursor of In binds at O–H and loses Me as CH₄; and in this step NH₃ replaces the grafted group's Me with NH₂, releasing CH₄", "what_changes": "the rest of the precursor", "here": "InMe₃"}, {"series": "on α-cristobalite SiO₂(101) with 4.9 single silanols per nm²: first InMe₃ binds at O–H and loses Me as CH₄; and in this step HY replaces the grafted group's Me with Y, releasing CH₄", "what_changes": "the molecule HY", "here": "NH₃"}], "method": {"slab": "The slab was cut from the bulk crystal, with two sheets of tetrahedra. Its lowest layers are held at the bulk's places, and their cut bonds are capped with H. Its top was annealed with the learned potential PET-MAD-S 1.6, and r²SCAN+rVV10 then chose among several forms. The cell has r²SCAN+rVV10's own lattice constants. For this record DFT relaxed all but the 40 held atoms of the slab's 120 (InSi₃₂C₂H₂₁O₆₄), in a periodic cell of 12.86 by 12.86 Å at 99° (1.63 nm²) that is 25 Å high.", "dft": "Plane-wave PAW DFT in our DFT code, with a cutoff of 540 eV (around which the plane waves fade out), the Γ point alone, Gaussian smearing of 0.01 eV and a dipole correction. Each gas is one molecule in a box, at the same cutoff. Structures were converged on r²SCAN+rVV10's own forces, to 0.03 eV/Å unless a doubt says otherwise, by our optimiser, in which a learned potential only chooses the next point. Each energy is then a single point with a search for lower electronic states, magnetic ones included. The values in HSE06-D3(BJ), rev-vdW-DF2, RPBE and ωB97M-V are such single points on r²SCAN+rVV10's structures, and not those methods' own minima or saddles. RPBE has no dispersion term, so can put a state that dispersion binds, as it does a large adsorbed molecule, far too high.", "search": "Paths were searched with the potential PET-MAD (PET-MAD-S 1.6, learned from r²SCAN without spin), with D3(BJ) added. From 6 choices of reacting atoms it relaxed 200 poses with the bonds half made, tried to climb from 32 of them to saddles, and drove the bonds from 20 other starts, and found 35 paths, repeats included. The choices were of these sorts: at the grafted In, with the molecule's hydrogen going straight to the Me; at the grafted In, with the molecule's proton passed on by an OH bonded to one Si; at the grafted In, with the molecule's proton passed on by an OH bonded to one In and one Si. A second learned potential made 156 further searches for saddles and relaxed 200 poses of the adsorbed gas. 6 of the lowest paths were then tried in DFT. The record gives one that runs downhill from the gas if there is one, and otherwise the lowest, preferring those without side reactions. Each saddle has a negative curvature in DFT, and was followed down on both sides. A lower path, or another reaction altogether, may exist. Any barrier between the gas and the path's start wasn't searched for in DFT.", "clusters": "A value “on a cluster” is the slab's in ωB97M-V, plus the named method's less ωB97M-V's on C2H18InNO3Si2, which is cut from each structure around the reacting atoms, with H on its 7 cut bonds. A gas is its own cluster. Those runs are our DFT code's, all-electron and scalar-relativistic, with the functionals in x2c-TZVPPall with added diffuse functions, and with no counterpoise correction. CCSD(T) is on restricted Hartree–Fock orbitals, with a frozen core and frozen natural orbitals, in x2c-TZVPPall, and MP2 adds the step to x2c-QZVPPall with diffuse functions, without extrapolating. Whatever the cluster leaves out, such as most of a molecule's binding by dispersion, stays the hybrid's. As a test of the cut, the change from r²SCAN+rVV10 to ωB97M-V in the barrier differs by 0.03 eV between cluster and slab, or 2% of that value.", "zero_point_terms": "They are harmonic, from the vibrations of 19 atoms at and around the reacting bonds, with all the others held. Each is for r²SCAN+rVV10's own states, and needn't suit a method whose value is between others.", "warnings": "The optimiser's points go through the program's interface for dynamics, which can warn of a trajectory's energy whenever the search jumps to an unrelated structure. A real change of electronic state at a given structure shows against its single point, and is then listed as a doubt."}, "known_errors": ["This sort of step missed our check against measurements. Against 4 measured apparent activation energies, of silanes with silica's OH and of water with Al–CH₃, with zero-point terms added, r²SCAN+rVV10 was off by 0.27 eV on average (31% of their mean size), and too low in 2. On the same structures the error was 0.26 eV (30%) in HSE06-D3(BJ), 0.28 eV (33%) in rev-vdW-DF2, 0.48 eV (56%) in RPBE. Of 5 differences over 0.3 eV between those cases, r²SCAN+rVV10 had the right sign in 3, and was off by 0.45 eV (55%) on average. One reference was measured in supercritical CO₂, and one is our slope through two measured rates. No barrier of a metal precursor, or on a nitride, was checked. As a rough test of energies, one molecule's ligand exchanges in r²SCAN+rVV10 released this share of a whole cycle's measured heat, which includes the film's condensation: 72% for Al₂O₃.", "In 97 random steps of this kind, searched with one potential, a second search with twice the tries found a path more than 0.1 eV lower, or one with no barrier, in 16, where barriers averaged 0.9 eV. Three slower ones hadn't ended, and neither search can find a mechanism that wasn't among its routes.", "On our structures, mostly of non-metals, VASP's single points repeated 133 of r²SCAN+rVV10's barriers to 0.008 eV on average (1% of their mean size), and 159 reaction energies to 0.012 eV (1%). A finer k-mesh moved such values by under 0.01 eV on average (under 1%), and by 0.17 eV at most.", "Energies are electronic ones, extrapolated to no smearing, with no zero-point, thermal or entropy terms and no spin–orbit coupling. They hold for this slab and coverage, and the slab's size wasn't varied for this case."], "reacting_bonds": {"site_and_mechanism": "at the grafted In, with the molecule's proton passed on by an OH bonded to one Si", "bonds_to_form": ["In112–N121", "H122–O105", "H109–C117"], "bonds_to_break": ["N121–H122", "O105–H109", "In112–C117"]}, "outcome": "One saddle was found on the path.", "values": [{"quantity": "barrier", "definition": "The energy of the saddle less that of the adsorbed complex. The path itself starts 0.17 eV above the latter, and no barrier between those two was calculated.", "eV": {"r²SCAN+rVV10": 1.04, "CCSD(T) on a cluster": 1.33, "HSE06-D3(BJ)": 1.22, "rev-vdW-DF2": 1.11, "RPBE": 1.29, "ωB97M-V": 1.25}, "agreement": "The slab's 4 methods with dispersion span 0.21 eV, or 20% of r²SCAN+rVV10's value.", "zero_point_term_to_add_eV": {"r²SCAN+rVV10": -0.1}}, {"quantity": "saddle's energy from the gas", "definition": "The energy of the saddle less that of the reactants apart. It's negative where the saddle lies below the gas's level.", "eV": {"r²SCAN+rVV10": 0.2, "CCSD(T) on a cluster": 0.48, "HSE06-D3(BJ)": 0.34, "rev-vdW-DF2": 0.33, "RPBE": 0.71, "ωB97M-V": 0.43}, "agreement": "The slab's 4 methods with dispersion agree on the sign, and span 0.23 eV, or 115% of r²SCAN+rVV10's value. RPBE, without dispersion, has the same sign as r²SCAN+rVV10.", "zero_point_term_to_add_eV": {"r²SCAN+rVV10": -0.02}}, {"quantity": "reverse barrier", "definition": "The energy of the saddle less that of the path's end.", "eV": {"r²SCAN+rVV10": 1.01, "CCSD(T) on a cluster": 1.24, "HSE06-D3(BJ)": 1.12, "rev-vdW-DF2": 1.06, "RPBE": 1.21, "ωB97M-V": 1.14}, "agreement": "The slab's 4 methods with dispersion span 0.13 eV, or 13% of r²SCAN+rVV10's value.", "zero_point_term_to_add_eV": {"r²SCAN+rVV10": -0.05}}, {"quantity": "adsorption energy", "definition": "The energy of the adsorbed complex less that of the reactants apart. It's negative where the gas binds. The value includes a change of the surface's own, in which O104–In112 parted. Only places near the reacting sites were searched.", "eV": {"r²SCAN+rVV10": -0.84, "CCSD(T) on a cluster": -0.84, "HSE06-D3(BJ)": -0.88, "rev-vdW-DF2": -0.78, "RPBE": -0.58, "ωB97M-V": -0.82}, "agreement": "The slab's 4 methods with dispersion agree on the sign, and span 0.10 eV, or 12% of r²SCAN+rVV10's value. RPBE, without dispersion, has the same sign as r²SCAN+rVV10.", "zero_point_term_to_add_eV": {"r²SCAN+rVV10": 0.09}}, {"quantity": "reaction energy", "definition": "The energy of the products apart less that of the reactants apart. It's negative where the step releases energy. The surface after was relaxed from this path's end, and may not be in its lowest form.", "eV": {"r²SCAN+rVV10": -0.64, "CCSD(T) on a cluster": -0.59, "HSE06-D3(BJ)": -0.6, "rev-vdW-DF2": -0.6, "RPBE": -0.64, "ωB97M-V": -0.54}, "agreement": "The slab's 4 methods with dispersion agree on the sign, and span 0.10 eV, or 16% of r²SCAN+rVV10's value. RPBE, without dispersion, has the same sign as r²SCAN+rVV10.", "zero_point_term_to_add_eV": {"r²SCAN+rVV10": -0.01}}, {"quantity": "reaction energy to the lowest product found", "definition": "The same equation's energy, to the lowest product of a separate search over sites and conformers, which a learned potential proposed and DFT relaxed. No path to that product was calculated. This case's series take this value. Its route or site, before it relaxed: at the grafted In, with the molecule's proton passed on by an OH bonded to one Si. In it O97 is bonded to H122 and Si73; In112 is bonded to O98, N121, C117 and O104; N121 is bonded to H123, H124 and In112; H122 is bonded to O97.", "eV": {"r²SCAN+rVV10": -0.71, "HSE06-D3(BJ)": -0.64, "rev-vdW-DF2": -0.65, "RPBE": -0.64, "ωB97M-V": -0.58}, "agreement": "The slab's 4 methods with dispersion agree on the sign, and span 0.13 eV, or 18% of r²SCAN+rVV10's value. RPBE, without dispersion, has the same sign as r²SCAN+rVV10."}, {"quantity": "reaction energy before anything leaves", "definition": "The energy of the path's end less that of the reactants apart.", "eV": {"r²SCAN+rVV10": -0.81, "CCSD(T) on a cluster": -0.75, "HSE06-D3(BJ)": -0.77, "rev-vdW-DF2": -0.74, "RPBE": -0.51, "ωB97M-V": -0.71}, "agreement": "The slab's 4 methods with dispersion agree on the sign, and span 0.10 eV, or 12% of r²SCAN+rVV10's value. RPBE, without dispersion, has the same sign as r²SCAN+rVV10.", "zero_point_term_to_add_eV": {"r²SCAN+rVV10": 0.03}}, {"quantity": "desorption energy of what leaves", "definition": "The energy of the products apart less that of the path's end. It includes the surface's relaxation afterwards, and no barrier to it was searched for.", "eV": {"r²SCAN+rVV10": 0.17, "CCSD(T) on a cluster": 0.17, "HSE06-D3(BJ)": 0.17, "rev-vdW-DF2": 0.14, "RPBE": -0.13, "ωB97M-V": 0.17}, "agreement": "The slab's 4 methods with dispersion agree on the sign, and span 0.03 eV, or 18% of r²SCAN+rVV10's value. RPBE, without dispersion, has the opposite sign to r²SCAN+rVV10.", "zero_point_term_to_add_eV": {"r²SCAN+rVV10": -0.04}}], "rate_constants": {"about": "log₁₀ of rates in s⁻¹ over one saddle at one site, by harmonic transition-state theory. Each takes its method's energies, and r²SCAN+rVV10's quantum vibrations of the atoms that the zero-point terms cover, with those under 50 cm⁻¹ raised to that. The spread is that of the methods with dispersion. It isn't the whole error, since tunnelling, other paths, anharmonic motion and the other atoms' entropy are left out. None is given where a barrier is too low for the theory, or from a molecule that the method binds by under 3kT. They haven't been checked against measurements, and aren't rates of growth or etching.", "tables": [{"of": "From the gas over the saddle. It's for a free site and an ideal gas at 1 Torr, and holds while adsorbed molecules mostly desorb again. None is given where they would mostly fill the site.", "rates": [{"celsius": 100, "log10_per_second": {"r²SCAN+rVV10": null, "CCSD(T) on a cluster": null, "HSE06-D3(BJ)": null, "rev-vdW-DF2": -2.0, "RPBE": -7.1, "ωB97M-V": null}}, {"celsius": 200, "log10_per_second": {"r²SCAN+rVV10": 0.3, "CCSD(T) on a cluster": -2.8, "HSE06-D3(BJ)": -1.3, "rev-vdW-DF2": -1.1, "RPBE": -5.1, "ωB97M-V": -2.2}, "spread_in_decades": 3.1}, {"celsius": 300, "log10_per_second": {"r²SCAN+rVV10": 0.6, "CCSD(T) on a cluster": -1.9, "HSE06-D3(BJ)": -0.7, "rev-vdW-DF2": -0.5, "RPBE": -3.8, "ωB97M-V": -1.4}, "spread_in_decades": 2.5}, {"celsius": 400, "log10_per_second": {"r²SCAN+rVV10": 0.9, "CCSD(T) on a cluster": -1.3, "HSE06-D3(BJ)": -0.2, "rev-vdW-DF2": -0.1, "RPBE": -2.9, "ωB97M-V": -0.8}, "spread_in_decades": 2.2}]}, {"of": "From the adsorbed complex over the saddle. The molecule can desorb instead, so this doesn't rank gases by how readily they react.", "rates": [{"celsius": 100, "log10_per_second": {"r²SCAN+rVV10": -0.8, "CCSD(T) on a cluster": -4.7, "HSE06-D3(BJ)": -3.3, "rev-vdW-DF2": -1.7, "RPBE": -4.2, "ωB97M-V": -3.7}, "spread_in_decades": 3.9}, {"celsius": 200, "log10_per_second": {"r²SCAN+rVV10": 1.8, "CCSD(T) on a cluster": -1.2, "HSE06-D3(BJ)": -0.1, "rev-vdW-DF2": 1.1, "RPBE": -0.9, "ωB97M-V": -0.4}, "spread_in_decades": 3.0}, {"celsius": 300, "log10_per_second": {"r²SCAN+rVV10": 3.5, "CCSD(T) on a cluster": 1.0, "HSE06-D3(BJ)": 1.9, "rev-vdW-DF2": 2.9, "RPBE": 1.3, "ωB97M-V": 1.7}, "spread_in_decades": 2.5}, {"celsius": 400, "log10_per_second": {"r²SCAN+rVV10": 4.7, "CCSD(T) on a cluster": 2.6, "HSE06-D3(BJ)": 3.4, "rev-vdW-DF2": 4.2, "RPBE": 2.9, "ωB97M-V": 3.1}, "spread_in_decades": 2.1}]}, {"of": "Backwards from the path's end over the saddle. The molecule can desorb instead, so this doesn't rank gases by how readily they react.", "rates": [{"celsius": 100, "log10_per_second": {"r²SCAN+rVV10": -1.6, "CCSD(T) on a cluster": -4.7, "HSE06-D3(BJ)": -3.1, "rev-vdW-DF2": null, "RPBE": null, "ωB97M-V": -3.4}}, {"celsius": 200, "log10_per_second": {"r²SCAN+rVV10": 1.1, "CCSD(T) on a cluster": -1.3, "HSE06-D3(BJ)": -0.1, "rev-vdW-DF2": null, "RPBE": null, "ωB97M-V": -0.3}}]}]}, "states": {"about": "All of these are r²SCAN+rVV10's, unless a key names another method. An atom's number is its place in the cell, and a bonded neighbour is any atom within about 1.3 times the sum of the covalent radii, which at a saddle can be a mere contact. Energies count from the surface before the step, with any arriving gas far away. An imaginary wavenumber is from DFT's curvature along a direction that the optimiser's model gave, so its size is a lower limit. Stiff vibrations are the harmonic ones above 1300 cm⁻¹, of the atoms around the reacting bonds alone. A slab's gap and edges are those of the whole thin slab at its k-points, surface states and underside included, so they aren't the material's own. Where a molecule has no bound empty level, its LUMO is a state of its box. The dipole is the whole cell's, and is positive where its positive end is on top.", "in_order": [{"state": "the surface before the step", "is": "a minimum", "lengths_Å": {"H109–C117": 2.9, "O105–H109": 0.98, "In112–C117": 2.14}, "bonded_neighbours_Å": {"O105": "H109 0.98, Si82 1.63", "H109": "O105 0.98", "In112": "O98 2.12, O104 2.43, C117 2.14, C113 2.14", "C117": "H120 1.09, H118 1.09, H119 1.09, In112 2.14"}, "bader_charges_e": {"O105": -1.47, "H109": 0.64, "In112": 1.44, "C117": -0.37}, "gap_eV": {"r²SCAN+rVV10": 5.18, "HSE06-D3(BJ)": 5.9}, "band_edges_from_the_vacuum_eV": {"r²SCAN+rVV10": {"highest_filled": -6.58, "lowest_empty": -1.4}, "HSE06-D3(BJ)": {"highest_filled": -7.12, "lowest_empty": -1.22}}, "dipole_e_Å": 0.18}, {"state": "the arriving gas", "is": "a molecule of NH₃", "lengths_Å": {"N121–H122": 1.01}, "stiff_vibrations_per_cm": [1670, 1671, 3475, 3592, 3594], "bonded_neighbours_Å": {"N121": "H124 1.01, H122 1.01, H123 1.01", "H122": "N121 1.01"}, "bader_charges_e": {"N121": -1.05, "H122": 0.35}, "homo_lumo_gap_eV": {"r²SCAN+rVV10": 6.23, "HSE06-D3(BJ)": 6.76}}, {"state": "the adsorbed complex", "is": "a minimum off the path, the lowest that was found with the gas whole, which may lie at another site", "energy_eV": -0.84, "lengths_Å": {"N121–H122": 1.01, "N121–In112": 2.32, "H124–In112": 2.79}, "bonded_neighbours_Å": {"In112": "O98 2.12, C117 2.15, C113 2.15, N121 2.32", "N121": "H122 1.01, H123 1.02, H124 1.02, In112 2.32", "H122": "N121 1.01", "H124": "N121 1.02"}, "bader_charges_e": {"In112": 1.43, "N121": -1.14, "H122": 0.38, "H124": 0.45, "sum over the atoms from the gas": 0.12}, "gap_eV": {"r²SCAN+rVV10": 4.98, "HSE06-D3(BJ)": 5.6}, "dipole_e_Å": 0.44, "other_bonds_since_the_reactants": "O104–In112 parted"}, {"state": "the path's start", "is": "a minimum", "energy_eV": -0.67, "lengths_Å": {"In112–N121": 2.44, "H122–O105": 3.44, "H109–C117": 2.9, "N121–H122": 1.02, "O105–H109": 0.98, "In112–C117": 2.15}}, {"state": "the saddle", "is": "a saddle", "energy_eV": 0.2, "lengths_Å": {"In112–N121": 2.3, "H122–O105": 1.83, "H109–C117": 1.33, "N121–H122": 1.03, "O105–H109": 1.34, "In112–C117": 2.38}, "angles_deg": {"H122–N121–In112": 99, "C117–In112–N121": 93, "N121–H122–O105": 148, "H109–O105–H122": 83, "O105–H109–C117": 163, "In112–C117–H109": 71}, "imaginary_wavenumber_per_cm": 1051, "bonded_neighbours_Å": {"O105": "Si82 1.59", "H109": "C117 1.33", "In112": "O98 2.02, C113 2.14, C117 2.38, N121 2.30", "C117": "H120 1.09, H118 1.10, H119 1.10, H109 1.33, In112 2.38", "N121": "H124 1.01, H123 1.01, H122 1.03, In112 2.30", "H122": "N121 1.03"}, "bader_charges_e": {"O105": -1.54, "H109": 0.42, "In112": 1.65, "C117": -0.45, "N121": -1.16, "H122": 0.48}, "gap_eV": {"r²SCAN+rVV10": 5.19, "HSE06-D3(BJ)": 5.92}, "dipole_e_Å": 0.72}, {"state": "the path's end", "is": "a minimum", "energy_eV": -0.81, "lengths_Å": {"In112–N121": 2.09, "H122–O105": 1.03, "H109–C117": 1.09, "N121–H122": 1.59, "O105–H109": 4.62, "In112–C117": 4.73}, "bonded_neighbours_Å": {"O105": "H122 1.03, Si82 1.60", "H109": "C117 1.09", "In112": "O98 2.03, O104 2.35, N121 2.09, C113 2.13", "C117": "H119 1.09, H120 1.09, H118 1.09, H109 1.09", "N121": "H123 1.02, H124 1.02, In112 2.09", "H122": "O105 1.03"}, "bader_charges_e": {"O105": -1.53, "H109": 0.0, "In112": 1.61, "C117": 0.01, "N121": -1.23, "H122": 0.64}, "gap_eV": {"r²SCAN+rVV10": 5.11, "HSE06-D3(BJ)": 5.92}, "dipole_e_Å": 0.45}, {"state": "the surface after the step", "is": "a minimum", "lengths_Å": {"In112–N121": 2.09, "H122–O105": 1.03, "N121–H122": 1.6}, "bonded_neighbours_Å": {"O105": "H122 1.03, Si82 1.60", "In112": "O98 2.03, O104 2.35, N121 2.09, C113 2.13", "N121": "H123 1.02, H124 1.02, In112 2.09", "H122": "O105 1.03"}, "bader_charges_e": {"O105": -1.53, "In112": 1.62, "N121": -1.23, "H122": 0.64}, "gap_eV": {"r²SCAN+rVV10": 5.11, "HSE06-D3(BJ)": 5.92}, "band_edges_from_the_vacuum_eV": {"r²SCAN+rVV10": {"highest_filled": -6.47, "lowest_empty": -1.36}, "HSE06-D3(BJ)": {"highest_filled": -7.14, "lowest_empty": -1.23}}, "dipole_e_Å": 0.44}, {"state": "the leaving gas", "is": "a molecule of CH₄", "lengths_Å": {"H109–C117": 1.09}, "bonded_neighbours_Å": {"H109": "C117 1.09", "C117": "H120 1.09, H109 1.09, H118 1.09, H119 1.09"}, "bader_charges_e": {"H109": 0.0, "C117": 0.02}, "homo_lumo_gap_eV": {"r²SCAN+rVV10": 9.74, "HSE06-D3(BJ)": 10.18}}]}, "structures": {"about": "Positions in Å of the reacting groups and the atoms that hold them, with the vacuum along +z. The slab is periodic in its plane, so two bonded atoms may be printed a cell apart. The minima and saddles are r²SCAN+rVV10's.", "the path's start": "Si82 3.31 2.69 12.71; O98 3.36 -1.12 13.75; O104 6.78 -1.24 14.14; O105 2.94 1.84 14.06; H109 3.17 0.89 14.01; In112 4.42 -1.39 15.59; C113 4.80 -3.48 15.91; C117 4.96 0.57 16.27; H118 5.71 0.50 17.05; H119 5.38 1.13 15.43; H120 4.10 1.12 16.65; N121 2.09 -1.43 16.32; H122 1.63 -0.98 15.53; H123 1.73 -2.38 16.36; H124 1.79 -0.96 17.17", "the saddle": "Si82 3.32 2.74 12.81; O98 3.37 -1.38 13.84; O104 6.73 -1.15 14.14; O105 3.12 2.01 14.21; H109 4.24 1.57 14.78; In112 4.43 -0.66 15.40; C113 5.31 -1.89 16.92; C117 5.39 1.51 15.45; H118 6.29 0.89 15.45; H119 5.69 2.37 14.84; H120 5.21 1.87 16.47; N121 2.36 0.12 16.06; H122 2.32 0.97 15.48; H123 1.68 -0.54 15.70; H124 2.13 0.34 17.02", "the path's end": "Si82 3.31 2.79 12.80; O98 3.39 -1.40 13.86; O104 6.80 -1.23 14.11; O105 2.92 2.14 14.22; H109 7.49 2.52 14.81; In112 4.78 -1.18 15.33; C113 5.14 -2.95 16.48; C117 8.13 2.15 15.61; H118 7.97 1.08 15.74; H119 9.17 2.31 15.32; H120 7.92 2.68 16.53; N121 4.74 0.88 15.63; H122 3.62 1.62 14.78; H123 4.65 1.13 16.61; H124 5.62 1.30 15.34"}, "run_times": ["search for the lowest product with the learned potential PET-MAD and D3(BJ), 2 runs (124 to 125 atoms): 364 to 573 s each on 16 vCPUs (AMD EPYC).", "first guesses at the step's saddles with the learned potential PET-MAD and D3(BJ), 2 runs (124 to 125 atoms): 369 to 527 s each on 16 vCPUs (AMD EPYC, Intel Xeon).", "relaxations with a learned potential, and not DFT, 3 runs (119 to 124 atoms): 32 to 35 s each on one shared H100.", "checks of the proposed structures with the learned potential PET-MAD and D3(BJ), 3 runs (124 to 125 atoms): 36 to 363 s each on 8 vCPUs (AMD EPYC, Intel Xeon).", "r²SCAN+rVV10 relaxation in our DFT code, with the learned potential PET-MAD choosing the steps, 15 runs (112 to 124 atoms): 32 to 216 s each on 16 vCPUs (AMD EPYC, Intel Xeon).", "r²SCAN+rVV10 single point in our DFT code, with a search for lower electronic states, 18 runs (112 to 124 atoms): 43 to 164 s each on 16 vCPUs (AMD EPYC, AMD EPYC 9R45, Intel Xeon).", "r²SCAN+rVV10 relaxation of a molecule in our DFT code, with the learned potential PET-MAD choosing the steps, 4 runs (4 to 13 atoms): 14 to 24 s each on 8 vCPUs (AMD EPYC, Intel Xeon).", "r²SCAN+rVV10 single point of a molecule in our DFT code, with a search for lower electronic states, 4 runs (4 to 13 atoms): 18 to 28 s each on 8 vCPUs (AMD EPYC, Intel Xeon).", "search for the step's paths with the learned potential PET-MAD and D3(BJ) (124 atoms): 5,238 s on 16 vCPUs (AMD EPYC).", "searches for saddles and their ends with a learned potential, and not DFT, 3 runs (124 atoms): 27 to 225 s each on one shared H100.", "turning groups about their bonds, with no energies: 3 s on 4 vCPUs (AMD EPYC).", "r²SCAN+rVV10 search for saddles and their ends in our DFT code, with the learned potential PET-MAD choosing the steps (124 atoms): 1,454 s on 16 vCPUs (Intel Xeon).", "rev-vdW-DF2 single point in our DFT code, with a search for lower electronic states, 2 runs (119 to 120 atoms): 33 to 75 s each on 16 vCPUs (AMD EPYC, Intel Xeon).", "RPBE single point in our DFT code, with a search for lower electronic states, 2 runs (119 to 120 atoms): 34 to 50 s each on 16 vCPUs (AMD EPYC).", "HSE06-D3(BJ) single point in our DFT code, with a search for lower electronic states (119 atoms): 455 s on 16 vCPUs (Intel Xeon).", "ωB97M-V single point in our DFT code, with a search for lower electronic states (119 atoms): 982 s on 16 vCPUs (Intel Xeon).", "rev-vdW-DF2 single point of a molecule in our DFT code, with a search for lower electronic states, 2 runs (4 to 5 atoms): 10 to 19 s each on 8 vCPUs (AMD EPYC).", "RPBE single point of a molecule in our DFT code, with a search for lower electronic states, 2 runs (4 to 5 atoms): 6 to 10 s each on 8 vCPUs (AMD EPYC).", "HSE06-D3(BJ) single point of a molecule in our DFT code, with a search for lower electronic states, 2 runs (4 to 5 atoms): 11 to 17 s each on 8 vCPUs (AMD EPYC).", "ωB97M-V single point of a molecule in our DFT code, with a search for lower electronic states, 2 runs (4 to 5 atoms): 31 to 50 s each on 8 vCPUs (AMD EPYC).", "HSE06-D3(BJ) single point in our DFT code, with a search for lower electronic states (120 atoms): 17 s on one H200.", "ωB97M-V single point in our DFT code, with a search for lower electronic states (120 atoms): 31 s on one H200.", "rev-vdW-DF2 single points on 4 structures in our DFT code, with a search for lower electronic states (124 atoms): 193 s on 16 vCPUs (AMD EPYC).", "RPBE single points on 4 structures in our DFT code, with a search for lower electronic states (124 atoms): 156 s on 16 vCPUs (AMD EPYC).", "HSE06-D3(BJ) single points on 4 structures in our DFT code, with a search for lower electronic states (124 atoms): 797 s on 16 vCPUs (AMD EPYC).", "ωB97M-V single points on 4 structures in our DFT code, with a search for lower electronic states (124 atoms): 2,781 s on 16 vCPUs (AMD EPYC).", "r²SCAN+rVV10 force constants by finite differences in our DFT code, 5 runs (119 to 124 atoms): 963 to 2,581 s each on 16 vCPUs (AMD EPYC, Intel Xeon).", "r²SCAN+rVV10 force constants by finite differences in our DFT code, 2 runs (4 to 5 atoms): 44 to 90 s each on 8 vCPUs (AMD EPYC).", "single points of a molecule or a capped cluster in HSE06-D3(BJ), ωB97M-V, r²SCAN+rVV10, in a triple-zeta basis, in our DFT code, 7 runs (4 to 27 atoms): 3 to 35 s each on 8 vCPUs (AMD EPYC, Intel Xeon).", "CCSD(T) of a molecule or a capped cluster in a triple-zeta basis, with MP2 in a quadruple-zeta one, in our DFT code, 2 runs (22 to 23 atoms): 147 to 166 s each on 16 vCPUs (AMD EPYC).", "CCSD(T) of a molecule or a capped cluster in a triple-zeta basis, with MP2 in a quadruple-zeta one, in our DFT code, 2 runs (4 to 5 atoms): 5 to 6 s each on 8 vCPUs (AMD EPYC).", "CCSD(T) of a molecule or a capped cluster in a triple-zeta basis, with MP2 in a quadruple-zeta one, in our DFT code, 3 runs (27 atoms): 56 to 993 s each on 32 vCPUs (AMD EPYC, Intel Xeon)."]}